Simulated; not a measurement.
{"material": "amorphous Nb₂O₅ on monolayer WS₂", "family": "amorphous insulators on monolayer channels", "design": {"channel": "WS2", "host": "Nb", "guest": null, "share": 0.4, "nitrogen": 0}, "what": "one periodic stack of amorphous Nb₂O₅ and monolayer WS₂, with two interfaces", "formula": "Nb32W12H8O84S24", "method": "A stack is periodic, with one perfect trigonal prismatic sheet of 12 formula units between the two faces of a film of the insulator. The film was melted and quenched alone by the learned potential PET-MAD, with every mass set to 25 u, and four hydrogens on each face, which extra anions balance (two H₂O in an oxide). Restraints kept it within 21 Å, the anions apart, and each hydrogen on an anion near its face. That potential, with D3's dispersion, laid the sheet on the film and set the stack's height. Then r²SCAN+rVV10 relaxed its atoms for up to about eight steps at Γ, and r²SCAN at one other k-point lined up the sheet and the film's middle by the potentials at their atoms. The insulator's edges are medians over 6 cells of the glass alone, which PET-MAD quenched and r²SCAN relaxed. They are from PBE0 with 1/ε∞ of exact exchange, in one snapshot of PET-MAD's zero-point and 300 K vibrations. The sheet is cut from the 2H crystal, as r²SCAN+rVV10 relaxes that. Its edges are the free sheet's in HSE06, each moved as spin–orbit coupling moves r²SCAN's. The code is our DFT code, but for the crystal, the spin–orbit shifts and the glass's ε∞, which are VASP's.", "check_against_measurements": {"summary": "This method failed its check, against 20 barriers for holes by photoemission on MoS₂ and WS₂ of one or more layers. A change of insulator was 1.31 eV off (root mean square), where 0.5 was allowed and predicting no change gives 1.28. The values were 1.0 eV off, and the worst, one each of TiO₂ and ZnO, 2.5 eV. Three changes of channel on silica were 0.95 eV off, against 0.57. Six conduction edges by internal photoemission were from 0.4 eV too low to 1.4 eV too high. These figures are from before hydrogen was tethered to the anions in the melt. The channel's gap, which the barrier for electrons subtracts, is unchecked, as are the density, the permittivity and the bonds.", "properties": {}}, "caveats": ["The barriers rest on the dipoles of the film's faces, which the potential and the assumed amount of hydrogen set, and the standard errors leave that out. The potential feels no long-range field, and nothing keeps a film unpolarised. So a stack's barriers are for the film's middle, between faces whose own can differ by 2 eV. An insulator that is grown on a sheet may meet it quite differently, and its screening of the sheet's gap isn't included.", "A stack has a gap if r²SCAN gives it over 0.3 eV at its one k-point. The others are averaged in, and the mean is unsound if they are the majority.", "By our own rule, a cell is partly crystallised if its cations' strongest Bragg peak is over half a perfect crystal's. Glassy ones have 0.15 to 0.4 of it, and some lie between.", "The hybrid's gaps of these glasses can miss those of real films by about 2 eV either way. Silica's is 9.9 eV against a measured 8.9 (Afanas'ev and Stesmans, 2000).", "The quick quench leaves defects in some films, such as molecules of water, or silicon with under four anions."], "this_stack": {"electron_barrier_ev": 0.272, "hole_barrier_ev": 2.907, "r2scan_gap_at_one_k_point_ev": 1.679}, "mean_of_all_stacks": {"electron_barrier_ev": -0.037, "hole_barrier_ev": 3.216, "percent_with_a_gap": 100.0}, "partly_crystallised": false, "strongest_bragg_peak_of_the_cations": 0.206, "closest_pair_across_without_hydrogen": {"atoms": "S–O", "angstrom": 2.9}, "hydrogens_on_no_anion": 0, "oxygens_with_two_or_more_hydrogens": 2, "quench_ps": 14.1, "structure_from_learned_potential": {"lattice_angstrom": [[10.97, 0.0, 0.0], [-5.485, 9.5, 0.0], [0.0, 0.0, 24.684]], "sites_fractional": [["W", 0.1711, 0.665, 0.0665], ["S", 0.8375, 0.3305, 0.0044], ["S", 0.8398, 0.3325, 0.1308], ["W", 0.3377, 0.9979, 0.0678], ["S", 0.0036, 0.6638, 0.0032], ["S", 0.0049, 0.6653, 0.1297], ["W", 0.1709, 0.1641, 0.0679], ["S", 0.837, 0.8311, 0.0039], ["S", 0.8389, 0.8318, 0.1307], ["W", 0.3382, 0.4984, 0.0678], ["S", 0.0055, 0.1643, 0.0043], ["S", 0.0045, 0.1648, 0.1307], ["W", 0.5047, 0.8315, 0.0678], ["S", 0.1718, 0.4971, 0.0036], ["S", 0.1712, 0.4993, 0.1294], ["W", 0.505, 0.331, 0.0689], ["S", 0.1724, 0.9994, 0.0041], ["S", 0.1701, 0.9973, 0.1309], ["W", 0.6719, 0.6651, 0.0679], ["S", 0.3398, 0.3316, 0.006], ["S", 0.3368, 0.3318, 0.1316], ["W", 0.8384, 0.9979, 0.0675], ["S", 0.505, 0.6644, 0.0047], ["S", 0.5046, 0.6653, 0.1311], ["W", 0.6717, 0.1647, 0.0681], ["S", 0.3392, 0.8324, 0.0041], ["S", 0.3362, 0.8299, 0.1306], ["W", 0.8383, 0.4978, 0.0675], ["S", 0.5054, 0.1656, 0.0052], ["S", 0.5048, 0.1641, 0.1317], ["W", 0.0045, 0.8315, 0.0668], ["S", 0.6703, 0.4967, 0.0055], ["S", 0.6728, 0.499, 0.1314], ["W", 0.0048, 0.3307, 0.0673], ["S", 0.6713, 0.9982, 0.0045], ["S", 0.6718, 0.9982, 0.1311], ["O", 0.9686, 0.6003, 0.7697], ["O", 0.717, 0.3364, 0.2772], ["O", 0.6049, 0.7827, 0.7756], ["O", 0.7888, 0.4627, 0.381], ["O", 0.0451, 0.8932, 0.4264], ["Nb", 0.3501, 0.8499, 0.5419], ["Nb", 0.3372, 0.3008, 0.4986], ["O", 0.6005, 0.543, 0.8108], ["O", 0.8528, 0.4575, 0.8775], ["O", 0.6752, 0.6044, 0.581], ["O", 0.4507, 0.2139, 0.452], ["O", 0.8724, 0.9388, 0.8476], ["O", 0.8637, 0.9934, 0.7387], ["Nb", 0.4339, 0.7319, 0.8161], ["O", 0.6029, 0.2455, 0.6926], ["O", 0.4775, 0.3993, 0.6597], ["O", 0.4674, 0.9177, 0.8142], ["Nb", 0.7965, 0.2921, 0.3583], ["Nb", 0.1246, 0.575, 0.3876], ["Nb", 0.9403, 0.424, 0.6224], ["O", 0.8549, 0.7641, 0.7841], ["O", 0.2628, 0.5403, 0.4238], ["O", 0.9996, 0.1501, 0.3932], ["O", 0.933, 0.8876, 0.3298], ["O", 0.2528, 0.2695, 0.8915], ["O", 0.7553, 0.9707, 0.6315], ["O", 0.7222, 0.1423, 0.8823], ["O", 0.5947, 0.9905, 0.7107], ["O", 0.5347, 0.4444, 0.3569], ["O", 0.2619, 0.8442, 0.6101], ["O", 0.089, 0.4093, 0.5867], ["Nb", 0.1674, 0.2308, 0.3493], ["O", 0.1185, 0.6167, 0.2328], ["Nb", 0.8937, 0.6792, 0.7204], ["O", 0.3067, 0.0935, 0.6541], ["O", 0.1409, 0.9382, 0.8204], ["Nb", 0.1511, 0.3195, 0.8464], ["O", 0.4199, 0.8417, 0.2588], ["Nb", 0.8702, 0.0988, 0.4596], ["O", 0.7873, 0.7686, 0.681], ["O", 0.9179, 0.7319, 0.5189], ["Nb", 0.1229, 0.4665, 0.5133], ["O", 0.785, 0.2141, 0.4231], ["O", 0.0249, 0.1477, 0.2937], ["O", 0.0138, 0.293, 0.4809], ["O", 0.2751, 0.6695, 0.5225], ["O", 0.2825, 0.9316, 0.3933], ["O", 0.064, 0.9352, 0.5906], ["O", 0.0516, 0.4877, 0.6887], ["Nb", 0.5105, 0.8268, 0.3232], ["O", 0.5826, 0.2192, 0.372], ["O", 0.1121, 0.1838, 0.7928], ["Nb", 0.6564, 0.4484, 0.8567], ["O", 0.2909, 0.4166, 0.3272], ["O", 0.0549, 0.4192, 0.8037], ["O", 0.223, 0.908, 0.5098], ["O", 0.1716, 0.8953, 0.2762], ["O", 0.2316, 0.7166, 0.8254], ["Nb", 0.8031, 0.5487, 0.5442], ["O", 0.9699, 0.52, 0.55], ["O", 0.3197, 0.6075, 0.7564], ["O", 0.5565, 0.7436, 0.8756], ["Nb", 0.9955, 0.9788, 0.7838], ["Nb", 0.7183, 0.7479, 0.8423], ["Nb", 0.4737, 0.2355, 0.6289], ["O", 0.7919, 0.1517, 0.3135], ["O", 0.0542, 0.5621, 0.4547], ["O", 0.7206, 0.529, 0.7064], ["Nb", 0.2735, 0.8973, 0.7918], ["Nb", 0.2204, 0.7546, 0.2764], ["Nb", 0.8459, 0.2903, 0.8363], ["O", 0.2205, 0.7942, 0.7279], ["O", 0.4754, 0.9662, 0.4804], ["O", 0.537, 0.6981, 0.6681], ["Nb", 0.1405, 0.8951, 0.6454], ["O", 0.7599, 0.6429, 0.891], ["Nb", 0.8513, 0.0136, 0.332], ["Nb", 0.0588, 0.9202, 0.5014], ["O", 0.5113, 0.3477, 0.8987], ["O", 0.5193, 0.8824, 0.5768], ["Nb", 0.4523, 0.0502, 0.4196], ["O", 0.2775, 0.4225, 0.5211], ["O", 0.0777, 0.7033, 0.3466], ["O", 0.5536, 0.1343, 0.5935], ["O", 0.7675, 0.4356, 0.6101], ["O", 0.0335, 0.3382, 0.2214], ["O", 0.225, 0.1003, 0.3422], ["O", 0.2671, 0.2998, 0.4197], ["O", 0.5041, 0.4797, 0.4545], ["Nb", 0.4082, 0.5057, 0.3928], ["O", 0.828, 0.2349, 0.6281], ["O", 0.5307, 0.9664, 0.3669], ["Nb", 0.6934, 0.8806, 0.698], ["O", 0.2957, 0.6904, 0.3378], ["Nb", 0.6096, 0.3899, 0.4127], ["O", 0.7985, 0.197, 0.7716], ["O", 0.71, 0.4444, 0.4861], ["Nb", 0.68, 0.0625, 0.588], ["O", 0.9875, 0.2621, 0.8833], ["O", 0.1827, 0.1293, 0.5079], ["Nb", 0.6199, 0.5899, 0.6527], ["Nb", 0.5987, 0.1415, 0.7489], ["Nb", 0.0991, 0.8961, 0.3506], ["O", 0.6885, 0.8805, 0.2915], ["O", 0.5218, 0.6909, 0.3689], ["O", 0.3118, 0.5247, 0.8575], ["O", 0.4406, 0.2926, 0.5602], ["O", 0.6704, 0.3022, 0.8126], ["O", 0.7637, 0.9632, 0.4021], ["O", 0.7551, 0.1013, 0.5203], ["Nb", 0.1342, 0.5806, 0.7538], ["O", 0.915, 0.9853, 0.498], ["O", 0.9932, 0.6921, 0.6545], ["O", 0.0055, 0.4092, 0.3523], ["O", 0.409, 0.0841, 0.7687], ["O", 0.0541, 0.9104, 0.7174], ["H", 0.0666, 0.4321, 0.2354], ["H", 0.6834, 0.2545, 0.2542], ["H", 0.639, 0.3524, 0.2832], ["H", 0.031, 0.278, 0.2506], ["H", 0.3535, 0.2908, 0.8967], ["H", 0.3702, 0.5307, 0.888], ["H", 0.9325, 0.5416, 0.8915], ["H", 0.7499, 0.0914, 0.9066]]}, "structure_after_r2scan": {"lattice_angstrom": [[10.97, 0.0, 0.0], [-5.485, 9.5, 0.0], [0.0, 0.0, 24.684]], "sites_fractional": [["W", 0.1738, 0.6523, 0.0661], ["S", 0.8413, 0.3194, 0.003], ["S", 0.84, 0.3197, 0.1293], ["W", 0.3408, 0.9861, 0.0666], ["S", 0.0074, 0.653, 0.0022], ["S", 0.0074, 0.6536, 0.1293], ["W", 0.1742, 0.1525, 0.0674], ["S", 0.8401, 0.82, 0.0032], ["S", 0.842, 0.82, 0.1304], ["W", 0.3411, 0.4864, 0.0675], ["S", 0.0084, 0.1524, 0.0034], ["S", 0.0074, 0.153, 0.1308], ["W", 0.5071, 0.8192, 0.0667], ["S", 0.1748, 0.4851, 0.0029], ["S", 0.1736, 0.4861, 0.1302], ["W", 0.5082, 0.3194, 0.0677], ["S", 0.1748, 0.9875, 0.0029], ["S", 0.1737, 0.9849, 0.1304], ["W", 0.6744, 0.6532, 0.0671], ["S", 0.3421, 0.3198, 0.0051], ["S", 0.3408, 0.3195, 0.1313], ["W", 0.8414, 0.9865, 0.067], ["S", 0.5073, 0.6519, 0.0035], ["S", 0.5078, 0.6537, 0.1308], ["W", 0.6738, 0.1526, 0.0664], ["S", 0.3412, 0.8197, 0.0027], ["S", 0.3394, 0.8185, 0.1298], ["W", 0.8411, 0.4866, 0.0662], ["S", 0.5075, 0.1537, 0.0032], ["S", 0.5077, 0.1516, 0.1307], ["W", 0.0075, 0.82, 0.066], ["S", 0.6733, 0.4858, 0.0039], ["S", 0.6759, 0.487, 0.1308], ["W", 0.0077, 0.319, 0.0668], ["S", 0.6748, 0.9858, 0.0032], ["S", 0.6739, 0.9862, 0.1303], ["O", 0.9758, 0.6153, 0.7702], ["O", 0.7454, 0.3493, 0.2771], ["O", 0.6063, 0.7919, 0.7746], ["O", 0.7923, 0.4653, 0.385], ["O", 0.0429, 0.8921, 0.4254], ["Nb", 0.3497, 0.8488, 0.5422], ["Nb", 0.3398, 0.3005, 0.4988], ["O", 0.6007, 0.5542, 0.8096], ["O", 0.8503, 0.4655, 0.8755], ["O", 0.6731, 0.6018, 0.5831], ["O", 0.4577, 0.2189, 0.4523], ["O", 0.8717, 0.9475, 0.8468], ["O", 0.8623, 0.9996, 0.7372], ["Nb", 0.4363, 0.7443, 0.8144], ["O", 0.6011, 0.2463, 0.6949], ["O", 0.4779, 0.4014, 0.6621], ["O", 0.4745, 0.9334, 0.8072], ["Nb", 0.7914, 0.2894, 0.3595], ["Nb", 0.1214, 0.5761, 0.3903], ["Nb", 0.9399, 0.4234, 0.6236], ["O", 0.8541, 0.7719, 0.7839], ["O", 0.2561, 0.5374, 0.4272], ["O", 0.9972, 0.1513, 0.3935], ["O", 0.9386, 0.8915, 0.3282], ["O", 0.254, 0.2794, 0.8903], ["O", 0.7584, 0.9703, 0.6294], ["O", 0.7193, 0.1531, 0.8834], ["O", 0.5994, 0.9984, 0.7078], ["O", 0.5353, 0.4529, 0.3581], ["O", 0.2628, 0.8493, 0.6098], ["O", 0.0828, 0.403, 0.5866], ["Nb", 0.1646, 0.2356, 0.3491], ["O", 0.1113, 0.6049, 0.2365], ["Nb", 0.8946, 0.688, 0.7203], ["O", 0.3093, 0.0975, 0.656], ["O", 0.138, 0.947, 0.8188], ["Nb", 0.1505, 0.3273, 0.8464], ["O", 0.4156, 0.8239, 0.2587], ["Nb", 0.8656, 0.0985, 0.4595], ["O", 0.7864, 0.7718, 0.6805], ["O", 0.9111, 0.7325, 0.5205], ["Nb", 0.1212, 0.4665, 0.5132], ["O", 0.7625, 0.1999, 0.4239], ["O", 0.0231, 0.1526, 0.2935], ["O", 0.0058, 0.2972, 0.4789], ["O", 0.278, 0.6666, 0.5259], ["O", 0.2864, 0.9451, 0.3938], ["O", 0.0689, 0.9413, 0.5898], ["O", 0.0528, 0.4956, 0.6895], ["Nb", 0.5086, 0.8226, 0.324], ["O", 0.5811, 0.2274, 0.3687], ["O", 0.1085, 0.191, 0.7926], ["Nb", 0.6554, 0.4547, 0.8543], ["O", 0.288, 0.4234, 0.3289], ["O", 0.0546, 0.4275, 0.8038], ["O", 0.2128, 0.8932, 0.5096], ["O", 0.1769, 0.8937, 0.2764], ["O", 0.2394, 0.7326, 0.825], ["Nb", 0.8022, 0.5487, 0.5454], ["O", 0.9694, 0.5213, 0.5517], ["O", 0.322, 0.6198, 0.7551], ["O", 0.5548, 0.7528, 0.874], ["Nb", 0.9934, 0.9864, 0.7837], ["Nb", 0.7174, 0.7545, 0.8423], ["Nb", 0.4753, 0.2391, 0.6308], ["O", 0.7834, 0.143, 0.3182], ["O", 0.0563, 0.5709, 0.4578], ["O", 0.7222, 0.5337, 0.7076], ["Nb", 0.2728, 0.9086, 0.7903], ["Nb", 0.218, 0.7466, 0.2777], ["Nb", 0.8474, 0.2971, 0.8374], ["O", 0.2222, 0.8054, 0.7264], ["O", 0.4722, 0.9654, 0.4799], ["O", 0.536, 0.7019, 0.6689], ["Nb", 0.142, 0.9005, 0.6456], ["O", 0.7574, 0.649, 0.8901], ["Nb", 0.8523, 0.0135, 0.3327], ["Nb", 0.0568, 0.9183, 0.5], ["O", 0.5101, 0.3517, 0.8954], ["O", 0.5192, 0.8857, 0.578], ["Nb", 0.4599, 0.0562, 0.4186], ["O", 0.2705, 0.4152, 0.521], ["O", 0.0785, 0.7059, 0.3483], ["O", 0.5552, 0.1389, 0.5951], ["O", 0.767, 0.4339, 0.6114], ["O", 0.9539, 0.3188, 0.2354], ["O", 0.2234, 0.106, 0.3392], ["O", 0.2682, 0.3, 0.4191], ["O", 0.5021, 0.4806, 0.4564], ["Nb", 0.4053, 0.507, 0.3948], ["O", 0.8271, 0.2351, 0.6315], ["O", 0.5287, 0.9685, 0.3642], ["Nb", 0.6923, 0.8862, 0.6971], ["O", 0.2942, 0.6908, 0.3416], ["Nb", 0.6106, 0.3952, 0.4127], ["O", 0.7958, 0.1965, 0.7742], ["O", 0.7076, 0.4436, 0.4877], ["Nb", 0.6808, 0.0651, 0.5895], ["O", 0.986, 0.2679, 0.8834], ["O", 0.1899, 0.1242, 0.5046], ["Nb", 0.619, 0.5927, 0.6545], ["Nb", 0.5963, 0.1419, 0.7513], ["Nb", 0.1051, 0.9015, 0.3492], ["O", 0.6885, 0.876, 0.2945], ["O", 0.5202, 0.6946, 0.3741], ["O", 0.3128, 0.5333, 0.8548], ["O", 0.4399, 0.2951, 0.5615], ["O", 0.6722, 0.3106, 0.8104], ["O", 0.7636, 0.9592, 0.4038], ["O", 0.7543, 0.104, 0.5218], ["Nb", 0.1354, 0.5896, 0.7541], ["O", 0.919, 0.9933, 0.4987], ["O", 0.9925, 0.6987, 0.6543], ["O", 0.0005, 0.4056, 0.3576], ["O", 0.406, 0.0949, 0.7685], ["O", 0.0516, 0.9168, 0.7163], ["H", 0.0136, 0.4205, 0.2352], ["H", 0.7717, 0.3068, 0.248], ["H", 0.6537, 0.3394, 0.2708], ["H", 0.0147, 0.2844, 0.2467], ["H", 0.3548, 0.3002, 0.896], ["H", 0.3737, 0.5389, 0.8843], ["H", 0.9231, 0.5404, 0.897], ["H", 0.7409, 0.103, 0.9105]]}, "definitions": "The barrier for holes is the channel's valence edge less the insulator's, and that for electrons is the insulator's conduction edge less the channel's. By our own rule, the glass's valence edge passes over one filled level for every 20 anions, which in oxides usually puts it 0.2 to 0.7 eV under the highest, and with nitrogen can put it further. Its conduction edge passes over up to as many empty levels that are spread over fewer than ten atoms.", "run_times": ["r²SCAN and HSE06 on the channel in our DFT code, 2 runs (3 to 12 atoms): 22 to 28 s each on 16 vCPUs (AMD EPYC, Intel Xeon).", "melt, quench and vibrations of the glass with PET-MAD, 6 runs (98 atoms): 1,696 to 1,790 s each on 4 vCPUs (Intel Xeon).", "r²SCAN relaxation of the glass in our DFT code, 6 runs (98 atoms): 217 to 749 s each on 16 vCPUs (AMD EPYC, Intel Xeon).", "levels of the glass in our DFT code, once with HSE06 and twice with dielectric-dependent PBE0, 6 runs (98 atoms): 242 to 459 s each on 16 vCPUs (AMD EPYC).", "melt and quench of the film with PET-MAD, 16 runs (124 atoms): 790 to 2,065 s each on 4 vCPUs (AMD EPYC, Intel Xeon).", "relaxation of the sheet on the film with PET-MAD and D3, 16 runs (160 atoms): 249 to 810 s each on 4 vCPUs (AMD EPYC, Intel Xeon).", "r²SCAN+rVV10 relaxation of the stack in our DFT code, 16 runs (160 atoms): 60 to 149 s each on 16 vCPUs (AMD EPYC, Intel Xeon)."]}